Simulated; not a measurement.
{"formula": "Cu2CoTe3", "space_group": "C2/m", "property": "plasma frequency and Fermi velocity", "method": {"name": "r²SCAN", "program": "The DFT code and BoltzTraP2 26.3.1", "known_error": "In our tests on 28 metals, its plasma frequencies missed the measured ones by 13% in the median and were mostly too high, most of all in the magnets Fe and FeSn, at 1.7 and 2.6 times the measured."}, "notes": ["BoltzTraP2 interpolated the bands from 614 irreducible k-points. The sums over the Fermi surface are at 300 K, without spin–orbit coupling. The plasma frequency is Drude's, unscreened. All electrons are taken to have one mean free path λ, which isn't calculated. Correlations that make electrons heavier are left out."], "caution": "The crystal's structure or ground state is in some doubt; see the notes after the results.", "structure": {"cell": {"a": 19.873, "b": 3.936, "c": 6.791, "beta": 95.71}, "sites": [["Cu", "4i", 0.0293, 0, 0.1672], ["Cu", "4i", 0.2871, 0, 0.5689], ["Co", "4i", 0.3348, 0, 0.9442], ["Te", "4i", 0.1018, 0, 0.8693], ["Te", "4i", 0.245, 0, 0.1995], ["Te", "4i", 0.4142, 0, 0.6525]], "relaxed_in": "r²SCAN", "starting_structure": "a calculated one from the Alexandria database"}, "values": {"plasma_frequency_eV": 2.56, "rms_fermi_velocity_1e5_m_per_s": 3.78, "resistivity_times_mean_free_path_1e-16_ohm_m2": 29.7, "lowest_plasma_frequency_eV": 1.53, "highest_plasma_frequency_eV": 3.75, "resistivity_times_mean_free_path_along_best_axis_1e-16_ohm_m2": 14.6, "resistivity_times_mean_free_path_along_worst_axis_1e-16_ohm_m2": 72.2}, "ground_state": {"method": "r²SCAN", "program": "dft", "energy_above_hull_meV_per_atom": 99, "magnetic_order": "none", "kind_of_order_is_decided_in_this_method": false}, "notes_on_the_results": {"notes": ["The plasma frequency is 3.75 eV along b, 1.83 at 13° from [10−1] and 1.53 at 31° from the normal to the ab plane, with a root mean square of 2.56. On their own k-mesh, these sums have 0.39 states per eV and atom at the Fermi level.", "The resistivity times λ is 14.6 × 10⁻¹⁶ Ω m² along b, 53.6 at 18° from [10−1] and 72.2 at 35° from [101], with a harmonic mean of 29.7.", "The remaining notes are on the crystal's structure and ground state.", "The magnetic order is undecided, since the lowest states are too close to rank with confidence."]}, "run_times": {"this_property": ["r²SCAN single point with band energies, 5 runs (12 atoms, 200 k-points): from 29 s (bands at 238 k-points) to 1.9 min (bands at 320 k-points) on 16 vCPUs (Intel Xeon), summing to 4.5 min.", "BoltzTraP2, band interpolation and Boltzmann transport, 3 runs (12 atoms, 7 bands): from 3 s (82 irreducible k-points) to 5 s (614 irreducible k-points) on 4 vCPUs (AMD EPYC), summing to 12 s.", "Together these used 73 vCPU-minutes."]}}